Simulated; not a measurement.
{"formula": "In7GeIrO8", "space_group": "F-43m", "property": "point defect", "of": {"defect": "Ge vacancy"}, "method": {"name": "r²SCAN supercell at one k-point, searched from several starting structures in PBEsol, corrected for its size, and set against HSE06's band edges", "program": "VASP 6.6.1, with our DFT code for the band edges and the permittivity, and pydefect 0.10.1 for the correction", "known_error": "This sort of defect wasn't checked systematically, but donors' levels deeper than 0.1 eV were 0.4 eV from measured ones on average, and anion vacancies' 0.6 eV; formation energies were 0.5 eV off for Schottky and Frenkel pairs, nearly all in halides, and a like calculation of neutral oxygen vacancies was 0.8 eV off."}, "notes": ["This method has missed carriers that trap themselves on low-spin Co in its oxides, so it may miss one on Ir here, and a level near a band edge may in truth be deeper.", "Two or more of the vacancy's holes can bond the anions around it in many ways, and the search began from few of those. In our tests on cations' vacancies a wider one lowered some states by over 1 eV, and changed the stable charges of 25 of 38, mostly by adding a positive one low in the gap. So at the charges that hold that many holes the energy may be too high, and a stable charge or a level may be missing or wrong. Whether a charge more positive than −1 is stable isn't known, since that turns on an energy that this method can't give.", "O₂ is taken as no richer than at 1000 K and 1 bar, and all else is at 0 K.", "The remaining notes are on the crystal's structure and ground state.", "The gap of an oxide of Zn, Cd, In or tetravalent Sn in r²SCAN is often half the real one."], "caution": "Some of these results are doubtful; see the notes after them.", "structure": {"cell": {"a": 10.162}, "sites": [["In", "4a", 0, 0, 0], ["In", "24g", 0.5007, 0.25, 0.25], ["Ge", "4b", 0.5, 0.5, 0.5], ["Ir", "4c", 0.25, 0.25, 0.25], ["O", "16e", 0.6011, 0.6011, 0.6011], ["O", "16e", 0.8796, 0.8796, 0.8796]], "relaxed_in": "r²SCAN", "starting_structure": "a calculated one from the Materials Project"}, "values": {"host_band_gap_eV": 1.38, "stable_charges": null, "transition_levels": [{"charges": "-1/-2", "above_valence_band_eV": null, "below_conduction_band_eV": null}], "formation_energy_with_fermi_level_at_valence_band_top_eV": {"-1": null, "-2": 6.31, "-4": 10.02}, "formation_energy_with_fermi_level_in_mid_gap_eV": 4.93, "growth_for_these_energies": {"favours_the_defect": "most", "chemical_potentials_from_elements_at_0_K_eV": {"Ge": -0.67}, "in_equilibrium_with": ["solid In₂O₃ from the Materials Project", "solid IrGe from the Materials Project", "solid IrIn₂ from Alexandria"]}, "opposite_growth": {"chemical_potentials_from_elements_at_0_K_eV": {"Ge": 0.0}, "in_equilibrium_with": ["elemental Ge"], "adds_to_formation_energy_eV": 0.67}}, "ground_state": {"method": "r²SCAN", "program": "our DFT code", "energy_above_hull_meV_per_atom": 0, "magnetic_order": "none"}, "notes_on_the_results": {"notes": ["Charges from +4 to −4 were calculated, in a supercell of 68 atoms whose images lie 10.2 Å apart. There, at one mean-value k-point, away from Γ, VASP relaxed 31 defect structures with PBEsol, and then, with r²SCAN, the best at each charge that the defect held. A relaxation stops, often at its first step in the second functional, once it is predicted to gain under 4 meV more in the first or 8 meV in the second, and that gain is counted. One that runs out of steps may have up to 50 meV left. The size correction (after Kumagai and Oba) uses a static permittivity of 16.5.", "Aligned by the mean electrostatic potential, HSE06's valence-band top lies 0.33 eV below r²SCAN's, and its conduction-band bottom 0.27 eV above r²SCAN's, whose gap is 0.78 eV with the supercell's settings. These values leave out spin–orbit coupling, which narrows the ground state's gap by 0.10 eV. Unless it is said below, a deep level stays put while those edges move, so its depth changes by that edge's shift.", "The level (−1/−2) isn't settled: at a charge of −1, its hole might trap itself in so polar a crystal, and no distortion that would trap it was calculated. At a charge of 0 the hole has a wide orbital made of the band's own states, so that hole's energy is counted from the valence-band top, and moves with it from r²SCAN to HSE06.", "At a charge of 0, one In atom nearby moves 3.5 Å, into the empty site, and then has 4 O at 2.02 to 2.08 Å. At a charge of −2, one In atom nearby moves 3.6 Å, into the empty site, and then has 4 O at 2.00 to 2.08 Å. At a charge of +4, one In atom nearby moves 1.4 Å towards the site, and then has 3 O at 2.06 to 2.39 Å, while 2 other In atoms move 1.4 Å towards the site.", "The following capture's numbers are only for information, and aren't settled, since the energy of one of its two charges isn't. At a charge of +4 the defect can capture an electron from the conduction-band bottom, which frees 0.96 eV. The atoms then rearrange, by 45.2 amu^½ Å in mass-weighted distance, and give 0.27 eV to phonons, so the emission peaks at 0.69 eV. Of that relaxation, 0.07 eV is the correction for the cell's size, mostly for the ions' polarisation beyond it. The motion and its forces are only those within the cell. An atom moves by 1.5 Å or more, so that distance is too long if a like site lies nearer. By the forces that set off that motion, the phonons' mean energy is 34 meV, and so the Huang–Rhys factor is 7.8. That makes the band 0.22 eV wide at half its height in the cold, and 0.29 eV at 300 K. The two states' parabolas cross 0.45 eV up, which is the classical barrier to capture without light. Any error in HSE06's gap passes into these energies. This capture is at the level (+4/+3), 0.43 eV above the valence-band top and 0.96 eV below the conduction-band bottom. That isn't among the levels above, since the state at a charge of +3 misses being stable by 0.00 eV where it comes nearest. In that state, with one unpaired electron and 35% of the atoms' spin on one Ir, one In atom nearby moves 1.4 Å towards the site, and then has 3 O at 2.06 to 2.38 Å, while 2 other In atoms move 1.2 to 1.4 Å towards the site.", "These further numbers aren't settled. A state at a charge of −1 isn't counted, since a carrier might trap itself more deeply. If it is counted, then by r²SCAN's own states, at +4, +3, +2, +1, 0, −1, −2 and −4, (+4/−1) lies 0.41 eV above the valence-band top, and (−1/−2) lies 0.63 eV above the valence-band top. A carrier in a wide orbital is counted from its band edge there, and moves with it from r²SCAN to HSE06. The energy of so spread a hole depends on the cell. At its one k-point, the perfect crystal's highest filled level lies 0.03 eV below the valence-band top.", "These numbers aren't settled, and are only for information. The charges that came out stable are +4, 0 and −2. With the Fermi level at the valence-band top, the formation energy came out at 3.62 eV at a charge of +4, 4.05 eV at +3, 4.69 eV at +2, 4.90 eV at +1, 5.32 eV at 0 and 6.06 eV or less at −1. A bound isn't a run's energy, but that of the next charge with a weakly bound carrier added. Counted from the valence-band top, the runs put the level (+4/0) at 0.42 eV and the level (0/−2) at 0.49 eV.", "The size correction reaches 2.6 eV, so the energy at a charge of −4 is less sure. At a charge of 0 and −2 it has in effect become In on Ge's site beside a vacancy of In. No barrier to that change was calculated, so a plain vacancy may persist, with other levels. Only the nearest neighbours are listed, so longer bonds may be left out."]}, "run_times": {"this_property": ["Our DFT code, HSE06 single point (17 atoms, 4×4×4 k-mesh): 34 s on 16 vCPUs (AMD EPYC).", "Our DFT code, r²SCAN single point with band energies (17 atoms, 4×4×4 k-mesh, bands at 4 k-points): 11 s on 4 vCPUs (AMD EPYC).", "Our DFT code, r²SCAN DFPT Γ-point phonons, permittivity and Born charges with their ground state (17 atoms, 5×5×5 k-mesh, further k-points of its own for the field's response): 2.2 min on 16 vCPUs (AMD EPYC).", "pydefect, finite-size charge corrections, 36 runs: 2 to 3 s each on 4 vCPUs, summing to 89 s.", "Its runs, timed or not, include those on the perfect crystal, and any on an element, but not those behind its hull of competing phases."]}}